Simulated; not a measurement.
{"subject": "2H-WSe₂ with Cl on 6.25% of the Se sites (2.0×10²¹ cm⁻³)", "series": ["Dopants on 6.25% of the Se sites of 2H-WSe₂ (2.0×10²¹ cm⁻³)", "Cl on Se in 2H-WSe₂"], "host": {"name": "2H-WSe₂", "space_group": "P6_3/mmc", "conventional_vectors_ang": {"a": [3.3, 0.0, 0.0], "b": [-1.65, 2.858, 0.0], "c": [0.0, 0.0, 13.151]}, "about": "Its lattice was relaxed beforehand in our DFT code, with r²SCAN+rVV10. It's the bulk layered crystal, and not a monolayer. Where the cell has several layers, only one holds a dopant.", "conduction_edge_at": "0.54 of the way from Γ to K", "valence_edge_at": "Γ"}, "cell": {"about": "One neutral dopant in a periodic cell with the undoped lattice, so the dopants form an ordered array, all of them substitutional, with no pairs, clusters or compensating defects. It doesn't show whether so much can be dissolved, or how much of it would be active in a real sample. In particular, one neutral dopant can't form a negative DX centre by taking another's electron.", "formula": "W8Se15Cl", "nearest_dopants_apart_ang": 6.6, "vectors_ang": [[6.6, 0.0, 0.0], [3.3, 5.716, 0.0], [0.0, 0.0, 13.151]]}, "structure": {"method": "r²SCAN+rVV10 in VASP 6.6.1 (our patched build), on a k-mesh of 4×4×4, shifted off Γ, with our own optimiser. PBEsol first relaxed 6 starts with no symmetry in a cell of 72 atoms: the dopant on its site, with its neighbours moved out or in, with a bond broken in either of two ways, and shaken. r²SCAN+rVV10 then relaxed the lowest few there, each with the symmetry that it nearly had, and the best once more with no symmetry and a bond stretched. The lowest, and up to three others that might be lower at this concentration, were then relaxed in this cell. A form with less symmetry is taken only if it's lower by about 0.03 eV. In r²SCAN+rVV10, a dopant whose valence differs from the replaced atom's began with a moment, and unless one is given lost it, or was lower without it. A hybrid's own relaxation, which wasn't run, might trap a carrier that this leaves free.", "site": "Se site, beside 3 W", "point_group": "3m", "keeps_the_site's_symmetry": true, "dopant's_move_ang": 0.06, "bonds_ang": ["W 2.532", "W 2.532", "W 2.532"], "the_replaced_atom's_bonds_ang": ["W 2.533", "W 2.533", "W 2.533"], "atoms_near_the_dopant_ang": ["Cl 0.000 0.000 0.000", "W -1.696 -0.979 1.605", "W 0.000 1.959 1.605", "W 1.696 -0.979 1.605", "Se 0.000 0.000 3.236"]}, "lattice_strain": {"method": "r²SCAN+rVV10 in VASP 6.6.1 (our patched build): the doped cell's stress, less the undoped cell's and corrected for the plane waves' cutoff and the forces left on its atoms, over the host's stiffness. This is the strain that would free the cell, to first order, averaged over the dopant's orientations. It includes the free carriers' own effect. The bands below are at the undoped lattice, and the gap's further change is the undoped host's under this strain, in r²SCAN+rVV10.", "known_error": "Against measured lattices, for 17 dopants in Si, Ge, diamond, GaAs, GaSb and two oxides, the median error in the strain over the dopants' density was 0.25 Å³, or 9%, with every sign right, which passed our check. In those oxides, Nb's in SrTiO₃ was 1% too large, and Sn's in In₂O₃ 37% too small. It has no layered host. ", "mean_linear_strain_percent": -0.251, "by_axis_percent": {"across c": -0.27, "along c": -0.214}, "linear_strain_over_the_dopants'_density_ang3": -1.25, "gap's_further_change_eV": -0.008}, "bands": {"method": "Each method is a self-consistent run in VASP 6.6.1 (our patched build) on the structure above, with a Gaussian smearing of 0.08 eV and no spin–orbit coupling. Our own script unfolds its orbitals by projecting them on the host's Bloch states. A doped cell's band edge is where most of the weight of the host's edge state has gone, so the dopant's own states may lie in the gap beyond it. Where the dopant splits degenerate states, an edge or valley is the mean of those that fold onto one k-point of the cell. Changes are from the same cell with no dopant, and an edge's own shift is against the mean potential at the cores of the host's atoms beyond the dopant's neighbours. A share on an atom is that of the weight within all the atoms' spheres. Carriers count as free where over half of their orbital (or 35%, if that gives a whole number of them) lies on the host's few states nearest the edge, or nearly all on its nearest dozen, and the edge itself holds some. Two filled orbitals that share one such state evenly count as one. The plane waves reach 330 eV, with the PAW files Cl_GW, Se_GW and W_sv. The undoped host's Fermi surface for that many carriers comes from fine k-meshes of its primitive cell, in the same method, at 0 K, and gives the rigid bands' values. The unfolded band's shift and slope at 4 pairs of k-points then give the values with the dopant, and those with the same carriers in a uniform background in its place. Those points lie away from the array's Bragg planes, on HSE06's surface for the nearest of 0.5, 1, 2 or 3 carriers in the cell. An ordered array also slows an orbital just by mixing in the host's states that it folds nearby, as a random alloy wouldn't. So the slope is divided by that which the same mixture of up to 14 of the nearest would have in the rigid bands. The Fermi level and the edges keep the array's repulsion between those states, except among nearly level ones, whose mean is taken. The optical mass is ne²/ε₀ωp², with ωp unscreened, so a measured plasma edge lies lower by about √ε∞. It has no enhancement by phonons. None of these functionals has the carriers' dynamical screening, which narrows a real doped crystal's gap, and only the hybrid has part of their exchange.", "known_error": "The masses missed our check against measured plasma energies: for 10 pairs of host and dopant, HSE06's median error was 32%, and the meta-GGAs' 19 to 34%. In HSE06, Mo in In₂O₃ got no mass, and counts as a miss. P in Ge was within 1%, Sn in In₂O₃ about 10% too light, C in GaAs 45% too heavy, and Nb in SrTiO₃ 65% too light. Two labs' masses for Al in ZnO themselves differ by a factor of 1.8. The rise of the absorption edge, or of the Fermi level over the valence edge, missed our check: for 10 donors in oxides and GaN, HSE06's was always above the measured one, by a median of 0.24 eV, or 82%, and the meta-GGAs' by 0.23 to 0.29 eV. It had the right order in 39 of the 41 pairs of one lab's samples that differ by over 0.05 eV. The gap's narrowing by carriers missed our check: for Si in β-Ga₂O₃ and Zn in GaAs, HSE06 gave only about 12% of that inferred from measurements, and the meta-GGAs about 5%. In our tests on F in ZnO and Al in Si, a cutoff of 620 eV with finer grids moved the meta-GGAs' change of gap, Fermi level and mass by at most 1%. For Al in 54 atoms of Si, a finer k-mesh moved HSE06's by 3%, 1% and under 1%. The array's shape matters. For 147 dopants in two shapes of cell, scaled to one concentration, r²SCAN's change of gap differed by a median of 0.012 eV (28% of it), and for one in ten by over 0.04 eV, or more than its own size. Between two shapes of cell, for 120 donors and acceptors in r²SCAN, the dopant's effect on the Fermi level differed by a median of 0.006 eV (2% of its depth), and for one in ten by over 0.04 eV (9%). Its effect on the mass differed by under 4% of the mass for nine in ten. ", "HSE06, a screened hybrid": {"k_mesh": "3×3×3, through Γ", "spin": "It was started with a moment, and lost it.", "outcome": "Each dopant gives 1 free electron to the host's conduction band, or 2.0×10²¹ cm⁻³.", "undoped_gap_eV": 1.496, "gap_change_eV": -0.168, "conduction_edge": {"shift_eV": -0.256, "weight_kept_percent": 81, "on_the_dopant_percent": 2.9, "split_between": [{"shift_eV": -0.499, "weight_percent": 20}, {"shift_eV": -0.205, "weight_percent": 44}, {"shift_eV": -0.106, "weight_percent": 17}, {"shift_eV": 0.159, "weight_percent": 11}]}, "valence_edge": {"shift_eV": -0.087, "weight_kept_percent": 96, "on_the_dopant_percent": 0.4}, "next_valleys": [{"band": "conduction", "at": "0.25 of the way from K to H", "from_the_edge_when_undoped_eV": 0.259, "change_eV": 0.297}, {"band": "valence", "at": "K", "from_the_edge_when_undoped_eV": 0.192, "change_eV": -0.043}], "free_electrons": {"with_the_dopant": {"optical_mass_in_electron_masses": 0.646, "unscreened_plasma_energy_eV": 2.07}, "undoped_in_a_uniform_background": {"gap_change_eV": -0.047, "fermi_level_above_the_conduction_edge_eV": 0.314, "optical_mass_in_electron_masses": 0.565, "unscreened_plasma_energy_eV": 2.22}, "undoped_with_rigid_bands": {"fermi_level_above_the_conduction_edge_eV": 0.31, "optical_mass_in_electron_masses": 0.579, "optical_mass_by_axis": {"across c": 0.588, "along c": 0.561}, "unscreened_plasma_energy_eV": 2.19, "states_at_the_fermi_level_per_eV_cm3": 1.4e+22}}, "band_at_the_fermi_surface": {"slope_over_the_undoped_band's": 0.9, "at_each_pair_of_k_points": [1.05, 0.87, 0.87, 0.87], "with_only_the_seven_nearest_put_down_to_the_array": 0.87, "with_the_array's_own_slowing": 0.75, "weight_kept_percent": 64, "on_the_dopant_percent": 3.1, "mostly_in_its_shell": "p", "on_the_replaced_atom_when_undoped_percent": 2.3}, "notes": ["It's given no Fermi level with the dopant, since in such layered cells the sampled k-points often disagree with the cell's own k-mesh. Its mass rests on the same points, and so is uncertain.", "It may also have a state with a moment, as another method does. Their energies weren't compared.", "The mass with the dopant is rough, and may change much with the cell, since the band keeps only 64% of its weight at the sampled k-points."]}, "r²SCAN, a meta-GGA": {"k_mesh": "6×6×6, shifted off Γ", "spin": "It was started with a moment, and lost it.", "outcome": "Each dopant gives 1 free electron to the host's conduction band, or 2.0×10²¹ cm⁻³.", "undoped_gap_eV": 1.136, "gap_change_eV": -0.101, "conduction_edge": {"shift_eV": -0.174, "weight_kept_percent": 84, "on_the_dopant_percent": 3.1, "split_between": [{"shift_eV": -0.342, "weight_percent": 23}, {"shift_eV": -0.124, "weight_percent": 48}, {"shift_eV": -0.058, "weight_percent": 13}, {"shift_eV": 0.207, "weight_percent": 9}]}, "valence_edge": {"shift_eV": -0.073, "weight_kept_percent": 97, "on_the_dopant_percent": 0.5}, "next_valleys": [{"band": "conduction", "at": "0.25 of the way from K to H", "from_the_edge_when_undoped_eV": 0.255, "change_eV": 0.21}, {"band": "valence", "at": "K", "from_the_edge_when_undoped_eV": 0.225, "change_eV": -0.045}], "free_electrons": {"with_the_dopant": {"optical_mass_in_electron_masses": 0.721, "unscreened_plasma_energy_eV": 1.96}, "undoped_in_a_uniform_background": {"gap_change_eV": -0.01, "fermi_level_above_the_conduction_edge_eV": 0.291, "optical_mass_in_electron_masses": 0.629, "unscreened_plasma_energy_eV": 2.1}, "undoped_with_rigid_bands": {"fermi_level_above_the_conduction_edge_eV": 0.292, "optical_mass_in_electron_masses": 0.631, "optical_mass_by_axis": {"across c": 0.65, "along c": 0.597}, "unscreened_plasma_energy_eV": 2.1, "states_at_the_fermi_level_per_eV_cm3": 1.6e+22}, "rigid_bands'_change_with_spin_orbit_coupling": {"fermi_level's_depth_eV": -0.016, "optical_mass_percent": 14}}, "band_at_the_fermi_surface": {"slope_over_the_undoped_band's": 0.88, "at_each_pair_of_k_points": [1.04, 0.85, 0.84, 0.85], "with_only_the_seven_nearest_put_down_to_the_array": 0.85, "with_the_array's_own_slowing": 0.75, "weight_kept_percent": 64, "on_the_dopant_percent": 3.4, "mostly_in_its_shell": "p", "on_the_replaced_atom_when_undoped_percent": 2.3}, "notes": ["It's given no Fermi level with the dopant, since the sampled k-points put it 0.26 eV into the band, but the cell's own k-mesh 0.19 eV.", "It may also have a state with a moment, as another method does. Their energies weren't compared.", "The mass with the dopant is rough, and may change much with the cell, since the band keeps only 64% of its weight at the sampled k-points."]}, "TASK, a meta-GGA made for band gaps": {"k_mesh": "6×6×6, shifted off Γ", "spin": "It was started with a moment, and the array's moments are all parallel. An edge's level is the two spins' mean.", "outcome": "Each dopant gives 1 free electron to the host's conduction band, or 2.0×10²¹ cm⁻³.", "moment_bohr_magnetons": {"in_the_dopant's_sphere": 0.02, "in_its_neighbours'": 0.54}, "undoped_gap_eV": 1.395, "gap_change_eV": -0.037, "conduction_edge": {"shift_eV": -0.112, "weight_kept_percent": 75, "on_the_dopant_percent": 2.2, "split_in_the_majority_spin_between": [{"shift_eV": -0.57, "weight_percent": 15}, {"shift_eV": -0.17, "weight_percent": 50}, {"shift_eV": -0.098, "weight_percent": 11}, {"shift_eV": 0.112, "weight_percent": 14}], "minority_spin_over_majority_eV": -0.01}, "valence_edge": {"shift_eV": -0.075, "weight_kept_percent": 96, "on_the_dopant_percent": 0.5, "minority_spin_over_majority_eV": 0.047}, "next_valleys": [{"band": "conduction", "at": "0.25 of the way from K to H", "from_the_edge_when_undoped_eV": 0.096, "change_eV": 0.17}, {"band": "valence", "at": "K", "from_the_edge_when_undoped_eV": 0.222, "change_eV": -0.048}], "free_electrons": {"undoped_in_a_uniform_background": {"gap_change_eV": -0.019, "fermi_level_above_the_conduction_edge_eV": 0.233, "optical_mass_in_electron_masses": 0.633, "unscreened_plasma_energy_eV": 2.09}, "undoped_with_rigid_bands": {"fermi_level_above_the_conduction_edge_eV": 0.233, "optical_mass_in_electron_masses": 0.638, "optical_mass_by_axis": {"across c": 0.559, "along c": 0.892}, "unscreened_plasma_energy_eV": 2.09, "states_at_the_fermi_level_per_eV_cm3": 1.5e+22}}, "notes": ["We couldn't follow the unfolded band at the sampled k-points, where the dopant mixes strongly with it or another band crosses it, so it's given no Fermi level or mass."]}, "LAK, a meta-GGA made for gaps and bonding": {"k_mesh": "6×6×6, shifted off Γ", "spin": "It was started with a moment, and the array's moments are all parallel. An edge's level is the two spins' mean.", "outcome": "Each dopant gives 1 free electron to the host's conduction band, or 2.0×10²¹ cm⁻³.", "moment_bohr_magnetons": {"cell": 0.94, "in_the_dopant's_sphere": 0.03, "in_its_neighbours'": 1.02}, "undoped_gap_eV": 1.201, "gap_change_eV": -0.003, "conduction_edge": {"shift_eV": -0.087, "weight_kept_percent": 75, "on_the_dopant_percent": 2.4, "split_in_the_majority_spin_between": [{"shift_eV": -0.674, "weight_percent": 15}, {"shift_eV": -0.21, "weight_percent": 58}, {"shift_eV": 0.201, "weight_percent": 17}, {"shift_eV": 0.589, "weight_percent": 8}], "minority_spin_over_majority_eV": 0.062}, "valence_edge": {"shift_eV": -0.084, "weight_kept_percent": 95, "on_the_dopant_percent": 0.5, "minority_spin_over_majority_eV": 0.119}, "next_valleys": [{"band": "conduction", "at": "0.25 of the way from K to H", "from_the_edge_when_undoped_eV": 0.263, "change_eV": 0.142}, {"band": "valence", "at": "K", "from_the_edge_when_undoped_eV": 0.223, "change_eV": -0.05}], "free_electrons": {"undoped_in_a_uniform_background": {"gap_change_eV": 0.0, "fermi_level_above_the_conduction_edge_eV": 0.295, "optical_mass_in_electron_masses": 0.624, "unscreened_plasma_energy_eV": 2.11}, "undoped_with_rigid_bands": {"fermi_level_above_the_conduction_edge_eV": 0.296, "optical_mass_in_electron_masses": 0.625, "optical_mass_by_axis": {"across c": 0.647, "along c": 0.585}, "unscreened_plasma_energy_eV": 2.11, "states_at_the_fermi_level_per_eV_cm3": 1.5e+22}}, "notes": ["We couldn't follow the unfolded band at the sampled k-points, where the dopant mixes strongly with it or another band crosses it, so it's given no Fermi level or mass."]}}, "run_times": ["PBEsol relaxation of a doped cell in VASP, 6 runs (72 atoms): 397 to 1,282 s each on 8 vCPUs (AMD EPYC, Intel Xeon).", "r²SCAN+rVV10 relaxation of a doped cell in VASP, 3 runs (72 atoms): 1,339 to 9,904 s each on 32 vCPUs (AMD EPYC, Intel Xeon).", "r²SCAN+rVV10 relaxation of a doped cell in VASP (24 atoms): 523 s on 8 vCPUs (Intel Xeon).", "r²SCAN bands of the doped cell in VASP (24 atoms): 502 s on 16 vCPUs (AMD EPYC).", "r²SCAN+rVV10 relaxation of a doped cell in VASP (24 atoms): 298 s on 16 vCPUs (Intel Xeon).", "r²SCAN+rVV10 stress of the doped cell in VASP (24 atoms): 879 s on 16 vCPUs (AMD EPYC).", "r²SCAN+rVV10 stress of the undoped cell in VASP (24 atoms): 367 s on 16 vCPUs (Intel Xeon).", "r²SCAN bands of the doped cell in VASP (24 atoms): 379 s on 32 vCPUs (Intel Xeon).", "r²SCAN bands of the undoped cell in VASP (24 atoms): 156 s on 32 vCPUs (AMD EPYC).", "r²SCAN bands of the undoped cell with carriers in a uniform background in VASP (24 atoms): 168 s on 32 vCPUs (Intel Xeon).", "TASK bands of the doped cell in VASP (24 atoms): 420 s on 32 vCPUs (AMD EPYC).", "TASK bands of the undoped cell in VASP (24 atoms): 168 s on 32 vCPUs (AMD EPYC).", "TASK bands of the undoped cell with carriers in a uniform background in VASP (24 atoms): 108 s on 32 vCPUs (AMD EPYC).", "LAK bands of the doped cell in VASP (24 atoms): 402 s on 32 vCPUs (Intel Xeon).", "LAK bands of the undoped cell in VASP (24 atoms): 246 s on 32 vCPUs (AMD EPYC).", "LAK bands of the undoped cell with carriers in a uniform background in VASP (24 atoms): 159 s on 32 vCPUs (AMD EPYC).", "HSE06 bands of the doped cell in VASP (24 atoms): 6,062 s on 32 vCPUs (AMD EPYC).", "HSE06 bands of the undoped cell in VASP (24 atoms): 2,028 s on 32 vCPUs (AMD EPYC).", "HSE06 bands of the undoped cell with carriers in a uniform background in VASP (24 atoms): 1,878 s on 32 vCPUs (AMD EPYC)."]}